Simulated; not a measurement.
{"formula": "Sr2GeTe4", "space_group": "Ama2", "property": "spin–orbit splittings at the band edges", "method": {"name": "r²SCAN with spin–orbit coupling", "program": "dft", "known_error": "In our tests on 11 semiconductors with no atom heavier than tellurium, r²SCAN's split-off energies were typically 5% under the measured ones (in Carrier and Wei, arXiv:cond-mat/0403409), while its gaps are usually too narrow, and its spin splittings have had only one test against measurement (Sakano et al., arXiv:1205.3005)."}, "notes": ["The bands, and so the gap, were made self-consistent with spin–orbit coupling, with no atom moved.", "Coordinates of k are in the reciprocal axes of the conventional cell.", "The remaining notes are on the crystal's structure and ground state.", "Without spin–orbit coupling, a narrow gap in r²SCAN+rVV10 of a compound of Sb, Te, Hg or Tl can be too wide as well as too narrow.", "With spin–orbit coupling a gap in r²SCAN+rVV10 is usually too narrow, so it needn't be nearer the real one than the gap without."], "caution": "The crystal's structure or ground state is in some doubt; see the notes after the results.", "values": {"r²SCAN_gap_without_the_coupling_eV": 0.8, "r²SCAN_gap_with_the_coupling_eV": 0.66, "valence_top_at": "Γ", "conduction_bottom_at": "zone-boundary point k = (0, 1, 0)", "valence_spin_splitting_meV": 0, "valence_spin_splitting_coefficient_α_eV_Å": 0.15, "conduction_spin_splitting_meV": 0, "conduction_spin_splitting_coefficient_α_eV_Å": "under 0.05"}, "structure": {"cell": {"a": 11.079, "b": 11.222, "c": 7.955}, "sites": [["Sr", "4a", 0, 0, 0], ["Sr", "4b", 0.25, 0.2017, 0.4401], ["Ge", "4b", 0.25, 0.278, 0.9647], ["Te", "4b", 0.25, 0.0746, 0.8054], ["Te", "4b", 0.25, 0.4381, 0.729], ["Te", "8c", 0.0548, 0.287, 0.1448]], "relaxed_in": "r²SCAN+rVV10", "starting_structure": "a guess, made by putting other elements into another crystal's structure, and relaxing or resizing it with learned potentials"}, "ground_state": {"method": "r²SCAN+rVV10", "program": "dft", "energy_above_hull_meV_per_atom": 34, "magnetic_order": "none"}, "notes_on_the_results": {"notes": ["Without the coupling, the valence edge at the zone-boundary point k = (0, 1, 0) has three levels within 243 meV. With it, the second pair of levels there lies 159 meV lower than the first, and the third 315 meV lower. The closest fit to one threefold level has a split-off energy of 172 meV. That doesn't count as a value, since without the coupling another level lies only 148 meV beyond them, and may be among those pairs.", "Without the coupling, the conduction edge isn't a threefold level that lies clear of the other bands, so it gets no split-off energy.", "Spins at the valence edge: the band's two branches lie within 1 meV of each other. Near Γ they part by 2αk, with a linear coefficient α of 0.15 eV Å along [0 1 0], 0.06 along [1 0 0], and next to nothing at right angles to both. The spins keep mostly to one axis, along [1 0 0]. Their component along it makes up 91% of their squared length, with each direction of k weighted by its splitting squared. But the spin–orbit field that splits the branches keeps less to one axis than the spins do, since they follow it more fully along some axes than along others. The field's share, which is the largest α² over the sum of α² along α's three principal axes, is 85%, and counts as the overall share. Rashba's pattern makes up 79% of the spins' squared length, with the same weights.", "Spins at the conduction edge: the band's two branches lie within 1 meV of each other. Near the zone-boundary point k = (0, 1, 0) they have no splitting that is linear in k, or one with a coefficient under 0.05 eV Å. The fit gives about 0.010, which is too small to be resolved here.", "The remaining notes are on the crystal's structure and ground state.", "Learned potentials relaxed some other structures of this formula and put them higher, and DFT didn't calculate them, so one may still be lower."]}, "run_times": {"this_property": ["r²SCAN single point, 2 runs (14 atoms): 13 s (18 k-points) and 37 s (96 k-points) on 4 vCPUs (Intel Xeon).", "r²SCAN single point with band energies (14 atoms, 48 k-points, bands at 63 k-points): 18 s on 16 vCPUs (AMD EPYC).", "r²SCAN single point with band energies (14 atoms, 48 k-points, bands at 4 k-points): 26 s on 4 vCPUs (Intel Xeon).", "r²SCAN+SOC single point with band energies (14 atoms, 32 k-points, with a search for the band edges over many further k-points): 2.4 min on 16 vCPUs (AMD EPYC).", "Together these used 47 vCPU-minutes."]}}